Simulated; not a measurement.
{"formula": "V3Sn", "space_group": "Pm-3n", "property": "Mössbauer parameters", "of": {"nucleus": "119Sn"}, "method": {"name": "r²SCAN", "program": "dft", "known_error": "In our tests its isomer shifts missed 27 measured ones by 0.12 mm/s on average, and its splittings were typically a quarter off, and too large for tin(II)."}, "notes": ["The parameters are for atoms at rest. The splitting has the sign of eQVzz, for the excited nucleus's tabulated quadrupole moment Q of −132 mb (Stone, IAEA, INDC(NDS)-0833, 2021).", "The hyperfine field rests on the calculated magnetic order, leaves out its orbital and dipolar parts, and isn't given as a value. At Sb in Pd₂MnSb it was 15% too large (Phys. Rev. C 13, OSTI 7362589).", "The isomer shift is against CaSnO₃ or SnO₂, from the density at the nucleus by a straight line that is fitted to measured shifts. How well it ranks similar crystals hasn't been tested.", "Spin–orbit coupling is left out, which can move the gradients at and beside Sn. In our tests it moved some heavy elements' by next to nothing, and Bi's in Bi₂Se₃ by over half.", "The gradients are those of the magnetic state, whose order, uneven filling of the orbitals or slight distortion can give a site a gradient or an asymmetry that the structure's symmetry forbids.", "The remaining notes are on the crystal's structure and ground state.", "r²SCAN can give a metal moments that are too large, or that the real one lacks, and can choose the wrong order.", "r²SCAN's large moments on V made several metals' volumes over 5% too large in our tests."], "caution": "The crystal's structure or ground state is in some doubt; see the notes after the results.", "structure": {"cell": {"a": 5.027}, "sites": [["V", "6c", 0.25, 0, 0.5], ["Sn", "2a", 0, 0, 0]], "relaxed_in": "r²SCAN", "starting_structure": "a measured one from the Crystallography Open Database"}, "values": {"sites": {"Sn": {"isomer_shift_mm_per_s": 1.44, "quadrupole_splitting_mm_per_s": -0.24, "Vzz_1e21_V_per_m2": 2.9, "asymmetry": 0, "Vzz_axis": "along ⟨111⟩", "contact_hyperfine_field_T": null}}}, "ground_state": {"method": "r²SCAN", "program": "dft", "energy_above_hull_meV_per_atom": 0, "magnetic_order": "antiferromagnetic"}, "notes_on_the_results": {"notes": ["At Sn the calculation gives a contact hyperfine field of zero.", "By Löwdin's projections, Sn's valence shell holds 1.35 s and 3.46 p electrons, of which the p orbital along the axis of Vzz holds 1.15 electrons, and the two across it 1.16 each on average. These counts move charge from anions to cations, so they compare only between sites with like neighbours, and to about 0.03 electron. So small an imbalance says little about the gradient. In a few test crystals an s electron was worth about +3.6 mm/s of shift, and a p electron −0.4.", "The structure's symmetry would allow no gradient at Sn, but the magnetic order, or a distortion too slight to be shown, breaks that symmetry.", "The remaining notes are on the crystal's structure and ground state.", "In its magnetic order, a distortion strains the crystal by up to 0.3% and shifts atoms by up to 0.04 Å, which is averaged out in the structure that is given.", "Spin–orbit coupling takes the ground state's density of states at the Fermi level from 0.18 to 0.30 per eV per atom."]}, "run_times": {"this_property": ["r²SCAN single point with electric field gradients, 2 runs (8 atoms, spin-polarised): 32 s (1,458 k-points) and 94 s (3,456 k-points) on 16 vCPUs (AMD EPYC).", "r²SCAN single point (8 atoms, 686 k-points, spin-polarised): 76 s on 4 vCPUs (AMD EPYC).", "Together these used 39 vCPU-minutes."]}}